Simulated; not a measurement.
{"formula": "AlSnS2", "space_group": "R-3m", "property": "Bader charges", "method": {"name": "r²SCAN, with Bader's analysis of the density", "program": "our DFT code", "known_error": "In our tests on over 100 crystals, our DFT code's and VASP's mean charges of an element differed by 0.01 e in the median, and by about 0.3 e at most, in perchlorates, where our DFT code's match a calculation with all the electrons."}, "notes": ["A Bader charge is not an oxidation state: in a salt it's usually smaller, and in an alloy it also counts how the atoms share the space.", "Our own script averages the atoms' charges, and gives any maximum of the density on a bond between two like atoms of a non-metal or metalloid to those atoms.", "Electrons between the atoms, as in an electride, count as an atom's unless the density has a maximum there.", "The values leave out spin–orbit coupling."], "structure": {"cell": {"a": 3.472, "c": 24.304}, "sites": [["Al", "3a", 0, 0, 0], ["Sn", "3b", 0, 0, 0.5], ["S", "6c", 0, 0, 0.3871]], "relaxed_in": "r²SCAN", "starting_structure": "a calculated one from the Alexandria database"}, "values": {"mean_charges_e": {"Al": 2.38, "Sn": 0.52, "S": -1.45}, "mean_basin_volumes_Å3": {"Al": 4.4, "Sn": 28.6, "S": 25.8}}, "ground_state": {"method": "r²SCAN", "program": "our DFT code", "energy_above_hull_meV_per_atom": 81, "magnetic_order": "none"}, "run_times": {"this_property": ["Our DFT code, r²SCAN single point with Bader charges (4 atoms, 2,700 k-points): 19 s on 4 vCPUs (AMD EPYC)."]}}